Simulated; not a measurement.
{"formula": "FePd5P", "space_group": "P4/mmm", "property": "magnetic ground state among collinear orders", "method": {"name": "r²SCAN", "program": "dft", "known_error": "On metals of V to Ni other than oxides and halides in our tests, it told rightly whether a magnet has a net moment or is an antiferromagnet in 82 of 96, made strong magnets' net moments 14% too large on average, and gave moments to 13 of 22 that have no magnetic order. Its competing phases and elements may have used any of our builds. Put on one zero, their energies agreed within 0.13 meV per atom in nine of ten, but about one magnetic run in fifty ended in another state."}, "notes": ["The moments are spins alone, and a site's is that within a sphere whose radius is about 0.4 of its atom's shortest bond.", "A label such as Pd1 counts that element's sites, in the structure's order.", "Plain r²SCAN's moments in the antiferromagnetic metals that we tested were about right where the measured ones are large, but 1 to 2 μB too high where those are about 2 μB or less. Plain r²SCAN also gives moments, small or large, to many metals that have no magnetic order."], "caution": "Some of these results are doubtful; see the notes after them.", "structure": {"cell": {"a": 3.884, "c": 6.807}, "sites": [["Fe", "1a", 0, 0, 0], ["Pd", "1c", 0.5, 0.5, 0], ["Pd", "4i", 0, 0.5, 0.2902], ["P", "1d", 0.5, 0.5, 0.5]], "relaxed_in": "r²SCAN", "starting_structure": "a calculated one, made by putting other elements into a structure from the Materials Project or the Crystallography Open Database and relaxing it with the learned potential PET-OMat"}, "values": {"magnetic_order": "antiferromagnetic", "kind_of_order_is_decided_in_this_method": true, "net_moment_μB_per_formula_unit": 0.0, "site_moments_μB": {"Fe": [3.64, -3.64], "Pd1": [0.22, -0.22], "Pd2": [0.14, -0.14]}, "list_of_orders": [{"order": "the ground state's order (spins opposed in none of the Fe–Fe pairs at 3.89 Å and all at 6.79 Å)", "energy_meV_per_magnetic_atom": -37}, {"order": "spins opposed in half of the Fe–Fe pairs at 3.89 Å and none at 6.79 Å", "energy_meV_per_magnetic_atom": -10.4}, {"order": "spins opposed in half of the Fe–Fe pairs at 3.89 Å and all at 6.79 Å", "energy_meV_per_magnetic_atom": -8.1}, {"order": "parallel spins", "energy_meV_per_magnetic_atom": 0}, {"order": "spins opposed in all of the Fe–Fe pairs at 3.89 Å and none at 6.79 Å", "energy_meV_per_magnetic_atom": 1.0}]}, "ground_state": {"method": "r²SCAN", "program": "dft", "energy_above_hull_meV_per_atom": 0}, "notes_on_the_results": {"notes": ["By their coarse meshes of k-points, the list's energies can be several meV off.", "Spins are parallel out to 5.49 Å, and opposed in all of the Fe–Fe pairs at 6.81 Å and in none at 7.77 Å. The spins form alternating (001) layers, 6.8 Å apart.", "This is the lowest state found from seven collinear starts. The list's distances and energies, per Fe, are from rougher runs with fewer k-points, on the structure relaxed from parallel spins. With the two compared states relaxed and with the full k-points, this state lies 30 meV per Fe below parallel spins. The list leaves out further states, from +9.4 up."]}}